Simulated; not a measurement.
{"fragment": "Ta(cyclo[CCHCHCHCH])", "formula": "TaC5H4", "face": "Al₃Ta(110)", "about": "Part of a network of reactions for the thermal atomic layer deposition of Al3Ta on itself. The slab was cut from the crystal at rev-vdW-DF2's lattice (a = 3.846, c = 8.550 Å), and is 8.1 Å thick, with its lowest 57% of atoms held and Al outermost. In rev-vdW-DF2 it had the lowest surface energy of 23 endings of 9 low-index faces that aren't polar, each in its smallest cell, at chemical potentials midway between those of the film's equilibria with its two neighbouring solids. In rev-vdW-DF2's tests of this slab with Cl, CO and an adatom, a finer k-mesh than the energies' moved an energy of adsorption by up to 0.01 eV (0.7%), a wider cell (where the site was the same) by 0.01 eV (0.6%), and more held layers by 0.04 eV (2.3%), where the percentages are of those energies' mean size.", "method": "Plane-wave PAW DFT. rev-vdW-DF2 made the structures and vibrations, from starts that learned potentials proposed, and r²SCAN+rVV10, optB88-vdW and RPBE are single points on those structures. optB88-vdW is close kin to rev-vdW-DF2, so their agreement shows little, and RPBE has no dispersion, so it binds large fragments too weakly. A star marks what is adsorbed. Each fragment is alone in its cell on a clean face, where a film that grows is crowded and rough. Energies are electronic, with no zero-point energy unless they say so. The slab is Al66Ta18, with its lowest 48 atoms held, in a cell of 1.40 nm² by 25 Å, with a dipole correction. Its k-mesh is 2×2 shifted for structures and 3×3 for energies, which are extrapolated from a Gaussian smearing of 0.2 eV. Each energy had a search for lower electronic states. rev-vdW-DF2's also tested for a magnet, and the other methods have spin only where it found one. Free molecules and solids were relaxed in rev-vdW-DF2 too, in cells and meshes of their own, and each method has one cutoff for them and the slab. Atoms count as bonded within 1.22 times the sum of their covalent radii plus 0.1 Å, and hollows of different stacking aren't told apart. Wavenumbers are with the slab held still, so by the reduced mass the stretch of a bond to one of its atoms is too low, by up to about half where that atom is much the lighter.", "search": "The learned potential PET-MAD relaxed 112 starts, which were made by docking it at random sites. It then tried 96 changes to the lowest. Another learned potential relaxed 144 more starts. DFT relaxed 3 of the proposed structures.", "known_errors": ["Against 9 binding energies of H, O and small molecules on Ru, Rh and Ir, derived from measurements, the mean absolute error was 0.33 eV (29% of the mean size) in rev-vdW-DF2, 0.49 (43%) in r²SCAN+rVV10, 0.33 (29%) in optB88-vdW and 0.29 (25%) in RPBE. In rev-vdW-DF2, all of them were too strong. RPBE's error is mostly that of NH₃ and two alkanes, which it binds too weakly or not at all. In rev-vdW-DF2, 7 differences between them of over 0.2 eV (0.61 on average) were 25% off, and 100% had the right sign. So rev-vdW-DF2 missed our pass mark (0.2 eV and 25%, with differences under 50% off and 85% right in sign). Trends between faces are barely tested. No measured case had a halogen, a precursor or a large ligand, or was on Mo or a compound.", "In all 26 whole reactions that were checked against tabulated enthalpies (of metal halides, carbonyls and RuO₄), all four methods put the way from the gaseous precursor to the film too far uphill, by a mean 1.6 to 1.9 eV a molecule (47% to 57% of the mean size). Their spread doesn't show this error, and how it's shared among the steps is unknown.", "A random 75 early fragments were searched again, about three times as hard and from another seed. In rev-vdW-DF2 that found a state over 0.1 eV lower (3% of a mean formation energy) in 6 of them, by at most 0.8 eV. The larger ones among them had had about 50 to 65 starts on PET-MAD, where later ones have 112."], "first_starts_that_became_something_else_on_PET-MAD": {"TaH(cyclo[CCCHCHCH])*": 2}, "formation_energy_eV": {"reaction": "Ta(solid) + 5 CH4(g) → Ta(cyclo[CCHCHCHCH])* + 8 H2(g)", "rev-vdW-DF2": 5.76, "r²SCAN+rVV10": 6.52, "optB88-vdW": 5.7, "RPBE": 6.87, "range": "1.17 eV, 19% of their mean size (0.82 eV without RPBE)", "signs": "agree"}, "in_rev-vdW-DF2": {"bonded": "Ta to 5 Al and 1 Ta; C to 1 Al", "bonds_to_the_slab_Å": {"Ta1–Ta(s)": [2.65], "Ta1–Al(s)": [2.7, 2.74, 2.83, 3.01, 3.2], "C2–Al(s)": [2.01]}, "own_bonds_Å": {"Ta1–C2": 2.32, "Ta1–C3": 2.37, "C2–C3": 1.45, "Ta1–C5": 2.45, "C3–C5": 1.43, "Ta1–C7": 2.48, "C5–C7": 1.42, "Ta1–C9": 2.38, "C2–C9": 1.44, "C7–C9": 1.43}, "bader_charge_e": -0.85, "bader_charges_e": {"Ta1": 0.4, "C2": -0.75, "C3": -0.2, "C5": -0.15, "C7": -0.14, "C9": -0.19}, "work_function_eV": {"clean": 4.01, "with_it": 3.96}, "d_band_centre_of_the_bonded_atoms_when_clean_eV": 0.47, "largest_move_of_a_slab_atom_Å": 0.4, "poses_and_their_eV_above_it_on_the_structures_mesh": [["Ta to 5 Al and 1 Ta; C to 1 Al", 0.0], ["Ta to 5 Al and 1 Ta; C to 1 Al", 0.31], ["Ta to 4 Al and 1 Ta; C to 1 Al", 0.38]], "structure_Å": "Ta1 0.00 0.00 1.23; C2 -1.48 -1.54 2.13; C3 -0.23 -1.71 2.85; H4 0.37 -2.61 2.88; C5 0.03 -0.53 3.62; H6 0.90 -0.35 4.25; C7 -1.06 0.37 3.44; H8 -1.17 1.34 3.91; C9 -1.98 -0.25 2.53; H10 -2.92 0.19 2.21; Ta(s) -0.40 -0.10 -1.39; Al(s) 2.31 0.01 -0.99; Al(s) -1.63 2.02 0.10; Al(s) 1.06 -2.24 0.06; Al(s) 1.10 2.30 0.31; Al(s) -1.79 -2.22 0.27"}, "run_times": ["a search for a fragment's poses with the learned potential PET-MAD (94 atoms): 771 s on 16 vCPUs (Intel Xeon).", "relaxations with a learned potential, and not DFT (94 atoms): 35 s on one shared H100.", "rev-vdW-DF2 relaxation of a slab, 4 runs (84 to 94 atoms): 35 to 723 s each on 16 vCPUs (AMD EPYC, Intel Xeon).", "rev-vdW-DF2 single point on a slab, with a search for lower electronic states, 3 runs (84 to 94 atoms): 18 to 240 s each on 16 vCPUs (AMD EPYC).", "r²SCAN+rVV10 single point on a slab, with a search for lower electronic states, 2 runs (84 to 94 atoms): 126 to 164 s each on 16 vCPUs (AMD EPYC).", "optB88-vdW single point on a slab, with a search for lower electronic states, 2 runs (84 to 94 atoms): 29 to 56 s each on 16 vCPUs (AMD EPYC).", "RPBE single point on a slab, with a search for lower electronic states, 2 runs (84 to 94 atoms): 28 to 115 s each on 16 vCPUs (AMD EPYC, Intel Xeon).", "rev-vdW-DF2 force constants of an adsorbate by finite differences in the DFT code, 2 runs (94 atoms): 432 to 852 s each on 16 vCPUs (AMD EPYC, Intel Xeon)."]}